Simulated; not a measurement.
{"formula": "K2ZnCl2F2", "space_group": "I4/mmm", "property": "effective masses", "method": {"name": "r²SCAN without spin–orbit coupling or phonons, as the bare bands' conductivity masses, averaged over each edge's carriers at 300 K", "program": "The DFT code and BoltzTraP2 26.3.1", "known_error": "We have no test on bands as narrow as its holes', whose masses depend strongly on the functional, and whose real carriers often hop as small polarons, while in our tests the electrons' masses of 12 semiconductors were 8% off HSE06's."}, "notes": ["A carrier's mass is the harmonic mean over directions.", "The distance to the next band is the least at one k-point, among the states within 0.1 eV of the edge.", "Coordinates of k are in the reciprocal axes of the conventional cell.", "The remaining notes are on the crystal's structure and ground state.", "The gap of a halide in r²SCAN is typically 25 to 35% too narrow, by our tests."], "structure": {"cell": {"a": 4.282, "c": 14.925}, "sites": [["K", "4e", 0, 0, 0.3763], ["Zn", "2a", 0, 0, 0], ["Cl", "4e", 0, 0, 0.1585], ["F", "4c", 0, 0.5, 0]], "relaxed_in": "r²SCAN", "starting_structure": "a calculated one, made by putting other elements into a structure from the Materials Project or the Crystallography Open Database and relaxing it with the learned potential PET-OMat"}, "values": {"electron_mass_mₑ": 0.51, "electron_masses_by_direction_mₑ": {"in the ab plane": 0.58, "along c": 0.42}, "electron_density_of_states_mass_mₑ": 0.51, "effective_density_of_conduction_states_at_300_K_per_cm3": 9.1e+18, "conduction_bottom_at": "Γ", "distance_to_the_next_conduction_band_eV": 3.07, "hole_mass_mₑ": 4.9, "hole_masses_by_direction_mₑ": {"in the ab plane": 3.7, "along c": 14}, "hole_density_of_states_mass_mₑ": 9.1, "effective_density_of_valence_states_at_300_K_per_cm3": 6.9e+20, "valence_top_at": "zone-boundary point k = (0.5, 0.5, 0)", "distance_to_the_next_valence_band_eV": 0.2}, "ground_state": {"method": "r²SCAN", "program": "dft", "energy_above_hull_meV_per_atom": 16, "magnetic_order": "none"}, "run_times": {"this_property": ["r²SCAN single point with band energies, 2 runs (7 atoms, 64 k-points): 5 s (bands at 19 k-points) and 7 s (bands at 48 k-points) on 4 vCPUs (Intel Xeon).", "r²SCAN single point with band energies, 4 runs (7 atoms, 64 k-points): from 4 s (bands at 258 k-points) to 9 s (bands at 320 k-points) on 16 vCPUs (Intel Xeon), summing to 25 s.", "BoltzTraP2, band interpolation and Boltzmann transport (7 atoms, 5 bands, 543 irreducible k-points): 25 s on 4 vCPUs (Intel Xeon).", "Together these used 9.1 vCPU-minutes."]}}